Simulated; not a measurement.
{"formula": "Pd6PtAg2", "space_group": "C2/m", "property": "plasma frequency and Fermi velocity", "method": {"name": "r²SCAN", "program": "The DFT code and BoltzTraP2 26.3.1", "known_error": "In our tests on 28 metals, its plasma frequencies missed the measured ones by 13% in the median and were mostly too high, most of all in the magnets Fe and FeSn, at 1.7 and 2.6 times the measured."}, "notes": ["The sums over the Fermi surface are at 300 K, without spin–orbit coupling. The plasma frequency is Drude's, unscreened. All electrons are taken to have one mean free path λ, which isn't calculated. Correlations that make electrons heavier are left out.", "These are the figures of the magnetic order that is given, and can change much with that order.", "The remaining notes are on the crystal's structure and ground state.", "The magnetic orders were compared without spin–orbit coupling, which is strong on Pt, and can change which is lowest."], "caution": "Some of these results are doubtful; see the notes after them.", "values": {"plasma_frequency_eV": 4.52, "rms_fermi_velocity_1e5_m_per_s": 3.23, "resistivity_times_mean_free_path_1e-16_ohm_m2": 10.3, "lowest_plasma_frequency_eV": 4.22, "highest_plasma_frequency_eV": 4.8, "resistivity_times_mean_free_path_along_best_axis_1e-16_ohm_m2": 9.51, "resistivity_times_mean_free_path_along_worst_axis_1e-16_ohm_m2": 11.9, "spin_polarisation_of_current_percent": 20}, "structure": {"cell": {"a": 8.809, "b": 3.948, "c": 8.404, "beta": 108.03}, "sites": [["Pd", "4i", 0.0039, 0, 0.672], ["Pd", "4i", 0.3299, 0, 0.109], ["Pd", "4i", 0.3396, 0, 0.7838], ["Pt", "2a", 0, 0, 0], ["Ag", "4i", 0.3327, 0, 0.4437]], "relaxed_in": "r²SCAN", "starting_structure": "a calculated one from the Alexandria database"}, "ground_state": {"method": "r²SCAN", "program": "dft", "energy_above_hull_meV_per_atom": 20, "magnetic_order": "ferromagnetic", "kind_of_order_is_decided_in_this_method": false}, "notes_on_the_results": {"notes": ["The plasma frequency is 4.80 eV at 2° from c, 4.53 along b and 4.22 at 2° from the normal to the bc plane, with a root mean square of 4.52.", "The resistivity times λ is 9.51 × 10⁻¹⁶ Ω m² along b, 9.88 at 14° from c and 11.9 at 14° from the normal to the bc plane, with a harmonic mean of 10.3.", "The mean plasma frequency is 3.51 eV for the majority spin and 2.85 eV for the minority spin, which add in squares. In these sums the two spins have 0.34 and 0.82 states per eV and atom, with root-mean-square velocities of 4.59 and 2.43 × 10⁵ m/s. With one relaxation time, the current's spin polarisation is 20%, in favour of the majority spin.", "A check of the slopes at some points suggests that the interpolation makes the plasma frequency about 6% too low.", "The remaining notes are on the crystal's structure and ground state.", "The magnetic order is undecided, since the lowest states are too close to rank with confidence. DFT often gives a metal weak moments that the real one lacks, so this one's may not be real.", "Spin–orbit coupling takes the ground state's largest spin moment from 0.43 to 0.22 μB."]}, "run_times": {"this_property": ["r²SCAN single point with band energies, 41 runs (9 atoms, 784 k-points, spin-polarised): from 31 s (bands at 164 k-points) to 54 s (bands at 444 k-points) on 16 vCPUs, summing to 28 min.", "BoltzTraP2, band interpolation and Boltzmann transport, 3 runs (9 atoms): from 21 s (19 bands, 164 irreducible k-points) to 44 s (20 bands, 1,214 irreducible k-points) on 4 vCPUs (AMD EPYC), summing to 90 s.", "BoltzTraP2, band interpolation and Boltzmann transport, 2 runs (9 atoms): 61 s (20 bands, 3,588 irreducible k-points) and 5.1 min (21 bands, 10,226 irreducible k-points) on 32 vCPUs.", "Together these used 11 vCPU-hours."]}}